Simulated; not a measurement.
{"formula": "Ni2ScSbO6", "space_group": "R3", "property": "surface energy and band edges", "of": {"face": "(1 1 -2 0)", "terminations": ["O, with 2 O at 0.29 Å beneath it as cut", "O, with O at 0.11 Å, O at 0.23 Å and Ni2ScSb at 0.97 Å beneath it as cut"]}, "method": {"name": "r²SCAN+U (U = 2.4 eV on Ni) on a slab, with HSE06 for the band edges that are marked so", "program": "dft", "known_error": "Magnets with a gap are untested, and on ten faces of other crystals ionisation energies were on average 0.8 eV too low in r²SCAN and 0.4 eV off in HSE06, and up to 1.7 and 1.1 too low. No slab in those tests had a U."}, "notes": ["The slab was started in the crystal's magnetic order, and no other was tried at the face.", "The band edges are the crystal's own, and leave out the face's states in the gap, which either side may hold.", "The moments are sizes, for each element's outermost atoms, however deep those lie. Each is within a sphere whose radius is about 0.4 of its atom's shortest bond, so a change in that bond at the face changes the value by that alone.", "The slab's two sides differ, so its energy and stress are their means, and any pair of numbers is in the order of the terminations.", "With a U, the d or f electrons at a face may have several states, and no other was sought.", "The slab is bare and stoichiometric. A learned potential (PET-OMat) chose its cut and starting positions, from which r²SCAN+U relaxed it, with its middle held. A reconstruction may have been missed.", "The values leave out spin–orbit coupling.", "The remaining notes are on the crystal's structure and ground state.", "In our tests on oxides of divalent Mn or Ni, the gap in r²SCAN with a U was mostly too narrow, by up to 1.8 eV.", "r²SCAN+U can choose the wrong magnetic order, or give one to a crystal that really has none."], "values": {"mean_surface_energy_J_per_m2": 1.78, "ionisation_energy_eV": [7.55, 7.25], "electron_affinity_eV": [4.08, 3.78], "ionisation_energy_hse06_eV": [8.2, 7.91], "electron_affinity_hse06_eV": [3.75, 3.45], "filled_surface_states_above_valence_top_eV": 0.92, "empty_surface_states_below_conduction_bottom_eV": 1.09, "mean_tensile_surface_stress_averaged_over_directions_N_per_m": 0.9, "outer_atoms_move_out_from_slab_middle_A": [{"O": -0.08}, {"O": -0.02}], "moment_within_spheres_of_topmost_atoms_μB": [{"Ni": 1.64}, {"Ni": 1.65}], "their_moment_within_spheres_in_the_crystal_μB": [{"Ni": 1.68}, {"Ni": 1.68}]}, "structure": {"cell": {"a": 5.174, "c": 14.066}, "sites": [["Ni", "3a", 0, 0, 0], ["Ni", "3a", 0, 0, 0.4951], ["Sc", "3a", 0, 0, 0.2033], ["Sb", "3a", 0, 0, 0.6967], ["O", "9b", 0.0298, 0.3472, 0.7642], ["O", "9b", 0.0375, 0.6667, 0.269]], "relaxed_in": "r²SCAN+U (U = 2.4 eV on Ni)", "starting_structure": "a calculated one from the Materials Project", "slab": {"atoms": 60, "thickness_A": 15.5, "surface_cell": {"a": 5.56, "b": 7.59, "gamma": 84.4}}}, "ground_state": {"method": "r²SCAN+U", "program": "dft", "energy_above_hull_meV_per_atom": 0, "magnetic_order": "ferrimagnetic"}, "notes_on_the_results": {"notes": ["The cut breaks 9.5 Ni–O (2.04 to 2.15 Å), 4.8 Sb–O (1.97 to 2.03 Å) and 4.8 Sc–O (2.05 to 2.19 Å) bonds per nm², for the two new faces together.", "The remaining notes are on the crystal's structure and ground state.", "Its opposed Ni moments are equal, as in an antiferromagnet, and it counts as ferrimagnetic only because no symmetry relates their sites."]}, "run_times": {"this_property": ["The learned potential PET-OMat, first guess at the structure, which DFT may not use (10 atoms): 11 s on 4 vCPUs (AMD EPYC).", "The learned potential PET-OMat, screening and relaxations of candidate slabs, 6 runs (at most 96 atoms): from 53 s (1 face) to 3.8 min (14 faces) on 16 vCPUs, summing to 11 min.", "r²SCAN+U single point, 21 runs (spin-polarised): from 16 s (20 atoms, 63 k-points) to 37 min (100 atoms, 64 k-points, cell with vacuum) on 16 vCPUs (AMD EPYC), summing to 1.8 h.", "r²SCAN+U single point, 2 runs (spin-polarised, cell with vacuum): 8.8 min (80 atoms, 70 k-points) and 17 min (100 atoms, 77 k-points) on 32 vCPUs (AMD EPYC).", "r²SCAN+U single point, 4 runs (10 atoms, spin-polarised): from 18 s (96 k-points) to 26 s (112 k-points) on 4 vCPUs (AMD EPYC), summing to 91 s.", "r²SCAN+U single point, 3 runs (spin-polarised): from 53 s (10 atoms, 2,030 k-points) to 15 min (50 atoms, 70 k-points, cell with vacuum) on 16 vCPUs, summing to 17 min.", "r²SCAN+U single point, 2 runs (spin-polarised): 24 s (10 atoms, 120 k-points) and 4.5 min (40 atoms, 12 k-points, cell with vacuum) on 4 vCPUs (Intel Xeon).", "r²SCAN+U relaxation in a fixed cell (40 atoms, 9 k-points, spin-polarised, cell with vacuum, 6 steps): 6 s on one H100 GPU.", "r²SCAN+U relaxation in a fixed cell, 2 runs (50 atoms, spin-polarised, cell with vacuum): 65 s (6 k-points, 6 steps) and 3.2 min (35 k-points, 5 steps) on 16 vCPUs (AMD EPYC).", "r²SCAN+U relaxation in a fixed cell, 2 runs (spin-polarised, cell with vacuum, 6 steps): 69 s (60 atoms, 9 k-points) and 10 min (80 atoms, 35 k-points) on 16 vCPUs (AMD EPYC).", "r²SCAN+U single point with band energies (60 atoms, 12 k-points, bands at 29 k-points, spin-polarised, cell with vacuum): 2.9 min on 16 vCPUs (AMD EPYC).", "r²SCAN+U single point with band energies (10 atoms, 4×4×4 k-mesh, bands at 1 k-point, spin-polarised): 9 s on 4 vCPUs (AMD EPYC).", "HSE06 single point with band energies (10 atoms, 4×4×4 k-mesh, bands at 1 k-point, spin-polarised): 25 s on 16 vCPUs (AMD EPYC).", "HSE06 single point, 2 runs (spin-polarised, cell with vacuum): 2.8 min (40 atoms, 6 k-points) and 9.3 min (50 atoms, 12 k-points) on 16 vCPUs (AMD EPYC).", "Together these used 59 vCPU-hours and 6 s of an H100.", "These runs were for 7 cuts of its faces together."]}}